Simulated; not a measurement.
{"formula": "Mg4Sb2N", "space_group": "I4/mmm", "property": "relaxed structure and formation energy", "method": {"name": "r²SCAN", "program": "dft", "known_error": "On compounds other than oxides and halides in our tests, it missed measured formation enthalpies by 0.06 eV per atom and volumes by 1.6% on average. Its competing phases and elements may have used any of our builds. Put on one zero, their energies agreed within 0.13 meV per atom in nine of ten, but about one magnetic run in fifty ended in another state."}, "notes": ["A learned potential took the relaxation's first steps, and DFT finished it. No distortion of lower symmetry was looked for, except any that an order of spins or orbitals brings, so the crystal may be unstable against one.", "The values with spin–orbit coupling rest on a further run, with no atom moved. All the others leave it out.", "The hull is built from a list of measured and predicted phases of these elements, in the same method. Most of those were relaxed by a learned potential and then loosely by DFT, which in a few left the potential's cell as it was.", "The states at the Fermi level are averaged over about 0.1 eV.", "A label such as Mg1 counts that element's sites, in the structure's order.", "The formation energy is relative to hcp Mg, rhombohedral Sb and N₂ molecules.", "Our list of phases has no other structure of this formula, so none was compared."], "values": {"formation_energy_eV_per_atom": -0.583, "energy_above_hull_meV_per_atom": 80, "cohesive_energy_eV_per_atom": 2.97, "band_gap_eV": 0.0, "states_at_fermi_level_per_eV_per_atom": 0.41, "unenhanced_sommerfeld_coefficient_mJ_per_K2_per_mol_of_atoms": 0.96, "density_g_per_cm3": 4.35, "volume_Å3_per_atom": 19.33, "magnetic_order": "none", "formation_energy_with_spin_orbit_eV_per_atom": -0.587, "band_gap_with_spin_orbit_eV": 0.0, "states_at_fermi_level_with_spin_orbit_per_eV_per_atom": 0.35, "dimensions_of_bonding": 3, "is_polar": false, "nearest_neighbours_Å": {"Mg–N": 2.15, "Mg–Sb": 2.92}, "neighbours": {"Mg1": "2 N at 2.15 Å (180° apart), 8 Mg (4 at 3.04 and 4 at 3.05 Å) and 4 Sb at 3.09 Å", "Mg2": "1 N at 2.15 Å, 5 Sb (1 at 2.92 and 4 at 3.05 Å) and 4 Mg at 3.04 Å", "Sb": "9 Mg (1 at 2.92, 4 at 3.05 and 4 at 3.09 Å)", "N": "6 Mg at 2.15 Å [NMg₆ octahedron]"}, "lowest_mixture_of_other_formulas": [{"formula": "Mg3SbN", "space_group": "Pm-3m", "share_of_atoms": 0.714, "formation_energy_eV_per_atom": -0.757, "structure_is_from": "the Materials Project"}, {"formula": "Mg3Sb2", "space_group": "Ia-3", "share_of_atoms": 0.238, "formation_energy_eV_per_atom": -0.517, "structure_is_from": "the Materials Project"}, {"formula": "Sb", "share_of_atoms": 0.048}], "energy_above_that_mixture_meV_per_atom": 80}, "structure": {"cell": {"a": 4.308, "c": 14.584}, "sites": [["Mg", "4c", 0, 0.5, 0], ["Mg", "4e", 0, 0, 0.1476], ["Sb", "4e", 0, 0, 0.3476], ["N", "2a", 0, 0, 0]], "relaxed_in": "r²SCAN", "before_relaxation": {"source": "a calculated one from the Alexandria database", "space_group": "I4/mmm", "cell": {"a": 4.329, "c": 14.783}, "sites": [["Mg", "4c", 0, 0.5, 0], ["Mg", "4e", 0, 0, 0.1469], ["Sb", "4e", 0, 0, 0.3461], ["N", "2a", 0, 0, 0]]}}, "notes_on_the_results": {"notes": ["The Mg₃Sb₂ in the mixture lies 21 meV per atom below its usual form, which is in space group P-3m1 (COD 1539534).", "No lower state came from starting with parallel or opposed spins."]}, "run_times": {"relaxation_and_ground_state": ["The learned potential PET-MAD, first guess at the structure, which DFT may not use (7 atoms): 16 s on 4 vCPUs (Intel Xeon).", "r²SCAN single point, 9 runs: from 7 s (7 atoms, 243 k-points, light settings) to 18 s (14 atoms, 128 k-points, spin-polarised, light settings) on 4 vCPUs (AMD EPYC), summing to 1.7 min.", "r²SCAN single point, 2 runs (14 atoms, 128 k-points, spin-polarised, light settings): 8 s each on 16 vCPUs (AMD EPYC).", "r²SCAN relaxation (7 atoms, 288 k-points, 5 steps): 16 s on 4 vCPUs (AMD EPYC).", "r²SCAN single point with band energies (7 atoms, 400 k-points, bands at 172 k-points): 16 s on 4 vCPUs (AMD EPYC).", "r²SCAN single point with density of states (7 atoms, 147 k-points, 1,176-point k-mesh for the density of states): 11 s on 4 vCPUs (AMD EPYC).", "r²SCAN+SOC single point with density of states (7 atoms, 147 k-points, 1,176-point k-mesh for the density of states): 14 s on 16 vCPUs (AMD EPYC).", "Together these used 19 vCPU-minutes."]}}